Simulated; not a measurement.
{"formula": "SrNbO2N", "space_group": "I4/mcm", "property": "band gap", "method": {"name": "HSE06, without phonons or spin–orbit coupling, but for the values that name the coupling", "program": "dft", "known_error": "In our tests on 150 semiconductors to which it gave 1 to 4 eV, HSE06 missed the measured gap by 0.3 eV on average, and was up to about 1 eV too narrow in ionic ones."}, "notes": ["HSE06's band edges were sought on its k-mesh, at points where the ground state's bands lie at or near their edges, and where its own levels pointed to a narrower gap. So a place that symmetry doesn't fix is usually taken from those bands, and is only rough.", "Coordinates of k are in the reciprocal axes of the conventional cell."], "caution": "The crystal's structure or ground state is in some doubt; see the notes after the results.", "structure": {"cell": {"a": 5.635, "c": 8.185}, "sites": [["Sr", "4b", 0, 0.5, 0.25], ["Nb", "4c", 0, 0, 0], ["O", "8h", 0.2005, 0.7005, 0], ["N", "4a", 0, 0, 0.25]], "relaxed_in": "r²SCAN", "starting_structure": "a calculated one from the Open Quantum Materials Database"}, "values": {"band_gap_eV": 1.43, "gap_type": "indirect", "valence_top_at": "Γ", "conduction_bottom_at": "near k = (0.3, 0.3, 0)", "least_direct_gap_eV": 1.5, "least_direct_gap_at": "Γ", "band_gap_with_spin_orbit_eV": 1.42}, "measured": ["Measured: band gap 1.8 eV (perovskite, powder, UV-vis diffuse reflectance spectroscopy)."], "ground_state": {"method": "r²SCAN", "program": "dft", "energy_above_hull_meV_per_atom": 59, "band_gap_eV": 0.64, "magnetic_order": "none"}, "notes_on_the_results": {"notes": ["The gap with spin–orbit coupling is HSE06's, less the 0.01 eV that the coupling takes from the gap in r²SCAN on this structure.", "The remaining notes are on the crystal's structure and ground state.", "The crystal lies 59 meV per atom above another structure of this formula, one from OQMD in space group Ima2."]}, "run_times": {"this_property": ["HSE06 single point with band energies (10 atoms, 5×5×5 k-mesh, bands at 3 k-points): 12 s on 16 vCPUs (Intel Xeon).", "r²SCAN+SOC single point with band energies (10 atoms, 5×5×5 k-mesh, with a search for the band edges over many further k-points): 7 s on 16 vCPUs (Intel Xeon).", "Together these used 5.1 vCPU-minutes.", "Of these, the runs added for a study of the band edges with spin–orbit coupling (methods run: r²SCAN+SOC) used 1.9 vCPU-minutes.", "A calculation may also rest on runs that weren't added for it."]}}